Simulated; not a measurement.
{"formula": "Pb2SICl", "space_group": "P3m1", "property": "relaxed structure and formation energy", "method": {"name": "r²SCAN+rVV10", "program": "dft"}, "notes": ["A learned potential took the relaxation's first steps, and DFT finished it. No distortion of lower symmetry was looked for, except any that an order of spins or orbitals brings, so the crystal may be unstable against one.", "The values with spin–orbit coupling rest on a further run, with no atom moved. All the others leave it out. In our tests on four compounds of Pb, formation energies lay 0.12 eV per atom below measured enthalpies on average without the coupling, and 0.03 below with it.", "The hull is built from a list of measured and predicted phases of these elements, in the same method. Most of those were relaxed by a learned potential and then loosely by DFT, which in a few left the potential's cell as it was.", "Without spin–orbit coupling, which lowers free atoms of Tl, Pb, Bi and Po, the cohesive energy is too high.", "A label such as Pb1 counts that element's sites, in the structure's order.", "Our list of phases has no other structure of this formula, so none was compared.", "Without spin–orbit coupling, the gap in r²SCAN+rVV10 of a compound of Pb, Bi or Po can be far wider than the real one, as it is in PbTe and Bi₂Te₃.", "With spin–orbit coupling a gap in r²SCAN+rVV10 is usually too narrow, so it needn't be nearer the real one than the gap without."], "structure": {"cell": {"a": 4.851, "c": 7.911}, "sites": [["Pb", "1a", 0, 0, 0], ["Pb", "1b", "1/3", "2/3", 0.4494], ["S", "1a", 0, 0, 0.3434], ["I", "1c", "2/3", "1/3", 0.7283], ["Cl", "1b", "1/3", "2/3", 0.0697]], "relaxed_in": "r²SCAN+rVV10", "before_relaxation": {"source": "a calculated one from the Alexandria database", "space_group": "P3m1", "cell": {"a": 4.908, "c": 8.052}, "sites": [["Pb", "1a", 0, 0, 0], ["Pb", "1b", "1/3", "2/3", 0.4458], ["S", "1a", 0, 0, 0.3413], ["I", "1c", "2/3", "1/3", 0.7268], ["Cl", "1b", "1/3", "2/3", 0.0675]]}}, "values": {"formation_energy_eV_per_atom": -0.855, "energy_above_hull_meV_per_atom": 76, "cohesive_energy_eV_per_atom": 3.26, "band_gap_eV": 1.99, "gap_is_direct": false, "least_direct_gap_eV": 2.29, "density_g_per_cm3": 6.27, "volume_Å3_per_atom": 32.25, "magnetic_order": "none", "formation_energy_with_spin_orbit_eV_per_atom": -0.75, "band_gap_with_spin_orbit_eV": 1.31, "least_direct_gap_with_spin_orbit_eV": 1.62, "dimensions_of_bonding": 3, "is_polar": true, "nearest_neighbours_Å": {"Pb–S": 2.72, "Pb–Cl": 2.85, "Pb–I": 3.53}, "neighbours": {"Pb1": "1 S at 2.72 Å, 3 Cl at 2.85 Å and 3 I at 3.53 Å", "Pb2": "3 S at 2.92 Å, 1 Cl at 3.00 Å and 3 I at 3.57 Å", "S": "4 Pb (1 at 2.72 and 3 at 2.92 Å)", "I": "6 Pb (3 at 3.53 and 3 at 3.57 Å)", "Cl": "4 Pb (3 at 2.85 and 1 at 3.00 Å)"}, "lowest_mixture_of_other_formulas": [{"formula": "PbICl", "space_group": "Pnma", "share_of_atoms": 0.6, "formation_energy_eV_per_atom": -1.104, "structure_is_from": "the Materials Project"}, {"formula": "PbS", "space_group": "Fm-3m", "share_of_atoms": 0.4, "formation_energy_eV_per_atom": -0.671, "structure_is_from": "the Materials Project"}], "energy_above_that_mixture_meV_per_atom": 76}, "notes_on_the_results": {"notes": ["Through its 1 S, 3 I and 3 Cl, Pb1 shares edges with 12 Pb, and corners with 3 Pb. Through its 3 S, 3 I and 1 Cl, Pb2 shares edges with 12 Pb, and corners with 3 Pb.", "The formation energy is relative to fcc Pb, orthorhombic S₈, solid I₂ and Cl₂ molecules.", "No moments survive from a start with parallel spins.", "The band gap is indirect, from H to A. The least direct gap lies at A."], "on_the_method": {"known_error": "On compounds with a large volume per atom in our tests, it missed measured formation enthalpies by 0.06 eV per atom and volumes by 1.7% on average. Its competing phases and elements may have used any of our builds. Put on one zero, their energies agreed within 0.13 meV per atom in nine of ten, but about one magnetic run in fifty ended in another state."}}, "run_times": {"relaxation_and_ground_state": ["The learned potential PET-MAD, first guess at the structure, which DFT may not use (5 atoms): 18 s on 4 vCPUs (AMD EPYC).", "r²SCAN+rVV10 single point, 2 runs (5 atoms): 6 s (48 k-points) and 7 s (75 k-points, spin-polarised) on 4 vCPUs (Intel Xeon).", "r²SCAN+rVV10 relaxation (5 atoms, 75 k-points, 7 steps): 14 s on 4 vCPUs (Intel Xeon).", "r²SCAN+rVV10 relaxation (5 atoms, 288 k-points, 4 steps): 6 s on 16 vCPUs (Intel Xeon).", "r²SCAN+rVV10 single point with band energies, 2 runs (5 atoms, 75 k-points): 9 s (bands at 15 k-points) and 11 s (bands at 69 k-points) on 4 vCPUs (Intel Xeon).", "r²SCAN+rVV10+SOC single point with band energies (5 atoms, 48 k-points, bands at 11 k-points): 19 s on 4 vCPUs (Intel Xeon).", "r²SCAN+rVV10+SOC single point with band energies (5 atoms, 48 k-points, with a search for the band edges over many further k-points): 6 s on 16 vCPUs (Intel Xeon).", "Together these used 8.8 vCPU-minutes."]}}